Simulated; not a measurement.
{"formula": "YMg9Pd3", "space_group": "C2/m", "property": "Bader charges", "method": {"name": "r²SCAN, with Bader's analysis of the density", "program": "our DFT code", "known_error": "In our tests on over 100 crystals, our DFT code's and VASP's mean charges of an element differed by 0.01 e in the median, and by about 0.3 e at most, in perchlorates, where our DFT code's match a calculation with all the electrons."}, "notes": ["Sites are numbered by element in the order of the structure's list, and are given only where an element's atoms differ by 0.05 e or more.", "A Bader charge is not an oxidation state: in a salt it's usually smaller, and in an alloy it also counts how the atoms share the space.", "Our own script averages the atoms' charges, and gives any maximum of the density on a bond between two like atoms of a non-metal or metalloid to those atoms.", "Electrons between the atoms, as in an electride, count as an atom's unless the density has a maximum there."], "structure": {"cell": {"a": 5.599, "b": 13.763, "c": 7.247, "beta": 112.09}, "sites": [["Y", "2a", 0, 0, 0], ["Mg", "2c", 0, 0, 0.5], ["Mg", "8j", 0.0938, 0.3885, 0.2111], ["Mg", "8j", 0.1686, 0.1762, 0.3272], ["Pd", "2d", 0, 0.5, 0.5], ["Pd", "4e", 0.25, 0.25, 0]], "relaxed_in": "r²SCAN", "starting_structure": "a calculated one from the Alexandria database"}, "values": {"mean_charges_e": {"Y": 1.42, "Mg": 1.16, "Pd": -3.96}, "charges_of_unlike_sites_e": {"Mg1": 1.0, "Mg2": 1.22, "Mg3": 1.14, "Pd1": -5.51, "Pd2": -3.18}, "mean_basin_volumes_Å3": {"Y": 20.4, "Mg": 10.2, "Pd": 48.9}}, "ground_state": {"method": "r²SCAN", "program": "our DFT code", "energy_above_hull_meV_per_atom": 50, "magnetic_order": "none"}, "run_times": {"this_property": ["Our DFT code, r²SCAN single point with Bader charges (13 atoms, 375 k-points): 23 s on 16 vCPUs (AMD EPYC)."]}}